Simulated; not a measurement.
{"formula": "V2C", "space_group": "Pbcn", "property": "relaxed structure and ground state", "method": {"name": "revPBE+D3", "program": "dft", "in_general": "The crystal is relaxed with density functional theory in a plane-wave PAW code, using revPBE+D3, with spin. That is revPBE, a GGA functional, with the D3(BJ) correction for dispersion forces. DFT starts from a learned potential's guess (PET-MAD or PET-OMat) where that lies near the starting structure, and from the starting structure too where the guess goes far. A few collinear magnetic orders are tried wherever a moment survives, and the relaxation keeps the starting symmetry unless such an order lowers it. All this is at 0 K, for perfectly ordered crystals, without zero-point energy, spin–orbit coupling or a Hubbard U."}, "values": {"volume_Å3_per_atom": 10.4, "density_g_per_cm3": 6.06, "formation_energy_eV_per_atom": -0.488, "band_gap_eV": 0.0, "magnetic_order": "none"}, "structure": {"cell": {"a": 4.466, "b": 5.653, "c": 4.945}, "sites": [["V", "8d", 0.2421, 0.1178, 0.0759], ["C", "4c", 0, 0.3747, 0.25]], "relaxed_in": "revPBE+D3", "starting_structure": "a measured one from the Crystallography Open Database", "before_relaxation": {"space_group": "Pbcn", "cell": {"a": 4.567, "b": 5.744, "c": 5.026}, "sites": [["V", "8d", 0.247, 0.132, 0.079], ["C", "4c", 0, 0.38, 0.25]]}}, "measured": ["Measured at an unlisted temperature: a = 4.567 Å, b = 5.744 Å and c = 5.026 Å (Dopovidi Akademii Nauk Ukrains'koi RSR, Seriya A: Fiziko-Matematichni Ta Tekhnichni Nauki 41, 387, 1979; COD 1533881). The relaxed volume is 5.3% smaller. In the measured cell, the relaxed fractional coordinates put every atom within 0.09 Å of its measured place."], "notes_on_the_results": {"notes": ["Relaxed V₂C: space group Pbcn, 12 atoms in the primitive cell, 10.40 Å³ per atom, 6.06 g/cm³", "Neighbours: V has 3 C (1 at 1.98, 1 at 1.99 and 1 at 2.00 Å) and 12 V at 2.65 to 2.89 Å. C has 6 V (2 at 1.98, 2 at 1.99 and 2 at 2.00 Å) [CV₆ octahedron].", "Formation energy: −0.488 eV per atom, from bcc V (space group Im-3m) and graphite (space group P6_3/mmc).", "Magnetism: no moments. No lower state came from starting with parallel or opposed spins.", "Band gap (revPBE+D3): none, so it is a metal. The density of states at the Fermi level, averaged over about 0.1 eV, is 0.50 per eV per atom."]}, "run_times": {"this_calculation": ["revPBE+D3 single point, 10 runs (12 atoms): from 8 s to 33 s (both of those: 280 k-points, spin-polarised, light settings) on 4 vCPUs (AMD EPYC), summing to 2.5 min.", "revPBE+D3 relaxation (12 atoms, 300 k-points, 7 steps): 6 s on 16 vCPUs (AMD EPYC).", "revPBE+D3 single point with band energies (12 atoms, 360 k-points, bands at 315 k-points): 6 s on 16 vCPUs (AMD EPYC).", "s-dftd3, D3 dispersion energies at several volumes (12 atoms): 1 s on 4 vCPUs (AMD EPYC).", "Together these used 13 vCPU-minutes."]}}